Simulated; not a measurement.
{"formula": "Pt2B", "space_group": "Pnnm", "property": "optical response and colour of a metal", "method": {"name": "r²SCAN", "program": "dft", "known_error": "In our tests on 21 metals, its reflectance near 633 nm missed the measured one by 4 percentage points in the median, but by 19 to 28 in copper, TiN and AuAl₂, and in an earlier test by 38 in VN."}, "notes": ["The spectrum is that of independent particles, without local fields or spin–orbit coupling. The free electrons' damping isn't calculated, but taken as 0.1 eV. The transitions between bands are smeared by 0.1 eV, and their lifetimes, which would smooth peaks and dips, are left out.", "A reflectance is a flat surface's at normal incidence, and the colour is that of its mirror reflection in daylight. They and ε are means over polarisations. The film is free-standing and has that mean ε, and the sunlight is AM1.5G. The sphere is far smaller than the wavelength, and a value for a range is a mean over photon energy.", "The lowest plasmon is taken as the first energy at which ε₁ rises through zero with an ε₂ under 2, or under 5 if that zero is sharp. The strongest peak of energy loss can lie far higher. Over 8 eV ε₁ often grazes zero, so the plasmon can be many eV wide, and another zero could have counted. Its energy hasn't been tested against measurement."], "structure": {"cell": {"a": 4.25, "b": 5.631, "c": 3.282}, "sites": [["Pt", "4g", 0.2538, 0.3355, 0], ["B", "2a", 0, 0, 0]], "relaxed_in": "r²SCAN", "starting_structure": "a calculated one from the Alexandria database"}, "values": {"unscreened_plasma_energy_of_free_electrons_eV": 5.81, "least_unscreened_plasma_energy_over_polarisations_eV": 4.87, "polarisation_of_plasmon_and_onset": "along b", "lowest_plasmon_eV": 11.3, "interband_onset_eV": null, "reflectance_percent": {"450 nm": 46, "550 nm": 45, "633 nm": 48, "650 nm": 48}, "permittivity_at_633_nm": {"ε1": 4.2, "ε2": 16}, "interband_ε2": {"0.5 eV": 16, "0.75 eV": 14, "1 eV": 11, "1.25 eV": 12, "1.5 eV": 13, "2 eV": 16, "3 eV": 14, "5 eV": 14}, "colour_CIELAB": {"L*": 73, "a*": 1, "b*": 0, "C*": 1}, "sunlight_absorbed_by_an_opaque_piece_percent": 47, "daylight_through_a_10_nm_film_percent": 28, "width_of_hyperbolic_range_eV": 0.0, "absorption_of_a_small_sphere_in_water_um2_per_um3": {"400 to 700 nm": 13, "700 to 1350 nm": 7.4}, "mean_interband_ε2_from_800_to_2500_nm": 13}, "ground_state": {"method": "r²SCAN", "program": "dft", "energy_above_hull_meV_per_atom": 0, "magnetic_order": "none"}, "notes_on_the_results": {"notes": ["The free electrons' plasma energy is 5.81 eV (5.6 along a, 6.8 along b and 4.9 along c). The plasmon is given for light polarised along b, where the crystal conducts best. That polarisation's ε₁ first rises through zero at 1.98 eV, but with an ε₂ of 12 that is too damped to count as a plasmon. The lowest zero that is sharp, or has little loss, is the plasmon at 11.30 eV.", "Up to 8 eV, the mean ε₂ of the transitions between bands has local peaks of 17 at 0.6 eV, 18 at 1.8 eV and 14 at 5.0 eV. For light polarised along b, the ε₂ of the transitions between bands is already over 1 at 0.3 eV, the lowest energy that is looked at, so no onset is given. A clear window, in which it stays under 1 just above the plasmon, is looked for only where the plasmon lies under 5 eV.", "At 633 nm, by axis, ε is 2.9 + 23i along a, −0.42 + 12i along b and 10 + 14i along c. Depending on the polarisation, it reflects 54% along a, 46% along b and 42% along c, a contrast of 12 points.", "The absorption of a small sphere of it in water has no strong, clear peak between 0.5 and 5 eV, but rises to 36 μm² per μm³ by 5 eV. The sphere's plasmon needs ε₁ near −3.5 and a small ε₂.", "From 5.07 eV to 6.63 eV, ε₁ is negative for one polarisation and positive for another, and that is the widest of several such stretches. But to count as hyperbolic it has to be larger in size than ε₂ in both, and no such range is 0.05 eV wide. Within that stretch it comes nearest at 5.84 eV, where ε is 1.5 + 8.1i along a, −1.7 + 8.1i along b and −3.6 + 9.7i along c."]}, "run_times": {"this_property": ["r²SCAN single point with independent-particle optics (6 atoms, 700 k-points, 46 empty bands): 25 min on 4 vCPUs (AMD EPYC)."]}}